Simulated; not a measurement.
{"formula": "Mo4Rh2Ir3", "space_group": "C2/m", "property": "relaxed structure and formation energy", "method": {"name": "r²SCAN", "program": "dft", "known_error": "On alloys and other crystals with few anions or none in our tests, it missed measured formation enthalpies by 0.05 eV per atom and volumes by 1.5% on average. Its competing phases and elements may have used any of our builds. Put on one zero, their energies agreed within 0.13 meV per atom in nine of ten, but about one magnetic run in fifty ended in another state."}, "notes": ["A learned potential took the relaxation's first steps, and DFT finished it. No distortion of lower symmetry was looked for, except any that an order of spins or orbitals brings, so the crystal may be unstable against one.", "The values with spin–orbit coupling rest on a further run, with no atom moved. All the others leave it out.", "The hull is built from a list of measured and predicted phases of these elements, in the same method. Most of those were relaxed by a learned potential and then loosely by DFT, which in a few left the potential's cell as it was.", "In our tests the cohesive energies of 22 transition metals missed by 0.4 eV per atom on average, and a compound carries its elements' errors in proportion.", "The states at the Fermi level are averaged over about 0.1 eV.", "A label such as Mo1 counts that element's sites, in the structure's order.", "The formation energy is relative to bcc Mo, fcc Rh and fcc Ir.", "Our list of phases has no other structure of this formula, so none was compared."], "values": {"formation_energy_eV_per_atom": -0.227, "energy_above_hull_meV_per_atom": 85, "cohesive_energy_eV_per_atom": 6.31, "band_gap_eV": 0.0, "states_at_fermi_level_per_eV_per_atom": 0.75, "unenhanced_sommerfeld_coefficient_mJ_per_K2_per_mol_of_atoms": 1.76, "density_g_per_cm3": 14.72, "volume_Å3_per_atom": 14.62, "magnetic_order": "none", "formation_energy_with_spin_orbit_eV_per_atom": -0.23, "band_gap_with_spin_orbit_eV": 0.0, "states_at_fermi_level_with_spin_orbit_per_eV_per_atom": 0.74, "dimensions_of_bonding": 3, "is_polar": false, "nearest_neighbours_Å": {"Mo–Ir": 2.68, "Mo–Mo": 2.69, "Mo–Rh": 2.69, "Rh–Ir": 2.73}, "neighbours": {"Mo1": "6 Ir at 2.68 to 2.78 Å, 3 Rh (2 at 2.71 and 1 at 2.85 Å) and 3 Mo (1 at 2.75 and 2 at 2.80 Å) [cuboctahedron]", "Mo2": "4 Mo (2 at 2.69 and 2 at 2.80 Å), 4 Rh (1 at 2.69, 2 at 2.75 and 1 at 2.77 Å) and 4 Ir (1 at 2.73, 1 at 2.74 and 2 at 2.75 Å) [cuboctahedron]", "Rh": "7 Mo at 2.69 to 2.85 Å and 5 Ir (2 at 2.73, 2 at 2.74 and 1 at 2.77 Å) [cuboctahedron]", "Ir1": "4 Rh at 2.73 Å and 8 Mo (4 at 2.73 and 4 at 2.75 Å) [cuboctahedron]", "Ir2": "6 Mo at 2.68 to 2.78 Å, 3 Rh (2 at 2.74 and 1 at 2.77 Å) and 3 Ir (1 at 2.74 and 2 at 2.78 Å) [cuboctahedron]"}, "shortest_distances_of_other_pairs_Å": {"Rh–Rh": 3.83}, "lowest_mixture_of_other_formulas": [{"formula": "MoIr", "space_group": "Pmma", "share_of_atoms": 0.667, "formation_energy_eV_per_atom": -0.34, "structure_is_from": "the Materials Project"}, {"formula": "MoRh2", "space_group": "Pnma", "share_of_atoms": 0.333, "formation_energy_eV_per_atom": -0.256, "structure_is_from": "Alexandria"}], "energy_above_that_mixture_meV_per_atom": 85}, "structure": {"cell": {"a": 8.727, "b": 3.88, "c": 8.204, "beta": 108.69}, "sites": [["Mo", "4i", 0.0098, 0, 0.336], ["Mo", "4i", 0.3308, 0, 0.107], ["Rh", "4i", 0.3347, 0, 0.78], ["Ir", "2a", 0, 0, 0], ["Ir", "4i", 0.3341, 0, 0.4416]], "relaxed_in": "r²SCAN", "before_relaxation": {"source": "a calculated one from the Alexandria database", "space_group": "C2/m", "cell": {"a": 8.784, "b": 3.909, "c": 8.269, "beta": 108.7}, "sites": [["Mo", "4i", 0.0092, 0, 0.3362], ["Mo", "4i", 0.3308, 0, 0.1073], ["Rh", "4i", 0.3341, 0, 0.7801], ["Ir", "2a", 0, 0, 0], ["Ir", "4i", 0.3345, 0, 0.4417]]}}, "notes_on_the_results": {"notes": ["No lower state came from starting with parallel or opposed spins."]}, "run_times": {"relaxation_and_ground_state": ["The learned potential PET-MAD, first guess at the structure, which DFT may not use (9 atoms): 9 s on 4 vCPUs (Intel Xeon).", "r²SCAN single point, 9 runs (9 atoms): from 12 s (72 k-points, spin-polarised) to 47 s (240 k-points, spin-polarised, light settings) on 4 vCPUs, summing to 4.6 min.", "r²SCAN single point, 3 runs: from 10 s (9 atoms, 675 k-points) to 16 s (18 atoms, 120 k-points, spin-polarised, light settings) on 16 vCPUs (AMD EPYC), summing to 39 s.", "r²SCAN relaxation, 2 runs (9 atoms): 12 s (288 k-points, 7 steps) and 15 s (675 k-points, 4 steps) on 16 vCPUs (AMD EPYC).", "r²SCAN single point with band energies (9 atoms, 320 k-points, bands at 482 k-points): 16 s on 16 vCPUs (AMD EPYC).", "r²SCAN single point with density of states (9 atoms, 144 k-points, 1,152-point k-mesh for the density of states): 11 s on 16 vCPUs (AMD EPYC).", "r²SCAN+SOC single point with density of states (9 atoms, 144 k-points, 1,152-point k-mesh for the density of states): 26 s on 16 vCPUs (AMD EPYC).", "Together these used 51 vCPU-minutes."]}}